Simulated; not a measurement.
{"formula": "Sc3Ag4Ge4", "space_group": "Immm", "property": "optical response and colour of a metal", "method": {"name": "r²SCAN", "program": "dft", "known_error": "In our tests on 21 metals, its reflectance near 633 nm missed the measured one by 4 percentage points in the median, but by 19 to 28 in copper, TiN and AuAl₂, and in an earlier test by 38 in VN."}, "notes": ["The spectrum is that of independent particles, without local fields or spin–orbit coupling. The free electrons' damping isn't calculated, but taken as 0.1 eV. The transitions between bands are smeared by 0.1 eV, and their lifetimes, which would smooth peaks and dips, are left out.", "A reflectance is a flat surface's at normal incidence, and the colour is that of its mirror reflection in daylight. They and ε are means over polarisations. The film is free-standing and has that mean ε, and the sunlight is AM1.5G. The sphere is far smaller than the wavelength, and a value for a range is a mean over photon energy.", "r²SCAN puts the filled d bands of Ag too high, so any transitions from them begin too low, in a true metal by some tenths of an eV.", "The lowest plasmon is taken as the first energy at which ε₁ rises through zero with an ε₂ under 2, or under 5 if that zero is sharp. The strongest peak of energy loss can lie far higher. Over 8 eV ε₁ often grazes zero, so the plasmon can be many eV wide, and another zero could have counted. Its energy hasn't been tested against measurement."], "structure": {"cell": {"a": 4.158, "b": 7.061, "c": 13.893}, "sites": [["Sc", "2a", 0, 0, 0], ["Sc", "4j", 0.5, 0, 0.3772], ["Ag", "8l", 0, 0.2993, 0.3289], ["Ge", "4h", 0, 0.1815, 0.5], ["Ge", "4i", 0, 0, 0.2163]], "relaxed_in": "r²SCAN", "starting_structure": "a guess, made by putting other elements into another crystal's structure, and relaxing or resizing it with learned potentials"}, "values": {"unscreened_plasma_energy_of_free_electrons_eV": 2.88, "least_unscreened_plasma_energy_over_polarisations_eV": 2.01, "polarisation_of_plasmon_and_onset": "along a", "lowest_plasmon_eV": 14.38, "interband_onset_eV": null, "reflectance_percent": {"450 nm": 53, "550 nm": 52, "633 nm": 53, "650 nm": 52}, "permittivity_at_633_nm": {"ε1": 8.3, "ε2": 24}, "interband_ε2": {"0.5 eV": 33, "0.75 eV": 21, "1 eV": 20, "1.25 eV": 18, "1.5 eV": 20, "2 eV": 24, "3 eV": 17, "5 eV": 7.7}, "colour_CIELAB": {"L*": 77, "a*": 1, "b*": 0, "C*": 1}, "sunlight_absorbed_by_an_opaque_piece_percent": 48, "daylight_through_a_10_nm_film_percent": 20, "width_of_hyperbolic_range_eV": 0.0, "absorption_of_a_small_sphere_in_water_um2_per_um3": {"400 to 700 nm": 12, "700 to 1350 nm": 4.8}, "mean_interband_ε2_from_800_to_2500_nm": 21}, "ground_state": {"method": "r²SCAN", "program": "dft", "energy_above_hull_meV_per_atom": 93, "magnetic_order": "none"}, "notes_on_the_results": {"notes": ["The free electrons' plasma energy is 2.88 eV (3.6 along a, 2.8 along b and 2.0 along c). The plasmon is given for light polarised along a, where the crystal conducts best. That polarisation's ε₁ first rises through zero at 0.98 eV, but with an ε₂ of 14 that is too damped to count as a plasmon. The lowest zero that is sharp, or has little loss, is the plasmon at 14.38 eV.", "Up to 8 eV, the mean ε₂ of the transitions between bands has a local peak of 24 at 2.0 eV. For light polarised along a, the ε₂ of the transitions between bands is already over 1 at 0.3 eV, the lowest energy that is looked at, so no onset is given. A clear window, in which it stays under 1 just above the plasmon, is looked for only where the plasmon lies under 5 eV.", "At 633 nm, depending on the polarisation, it reflects 51% along a, 54% along b and 53% along c, a contrast of 4 points by the unrounded values.", "The absorption of a small sphere of it in water has no strong, clear peak between 0.5 and 5 eV, but rises to 68 μm² per μm³ by 5 eV. The sphere's plasmon needs ε₁ near −3.5 and a small ε₂.", "From 2.38 eV to 3.06 eV, ε₁ is negative for one polarisation and positive for another, and that is the widest of several such stretches. But to count as hyperbolic it has to be larger in size than ε₂ in both, and no such range is 0.05 eV wide. Within that stretch it comes nearest at 2.79 eV, where ε is 1.3 + 18i along a, −2.3 + 20i along b and 2.3 + 20i along c."]}, "run_times": {"this_property": ["r²SCAN single point with independent-particle optics (11 atoms, 288 k-points, 144-point k-mesh for the optics, 158 bands, k·p interpolation between the k-points): 2.4 min on 4 vCPUs (Intel Xeon)."]}}